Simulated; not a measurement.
{"formula": "CaLa2SnO6", "space_group": "R3", "property": "spin–orbit splittings at the band edges", "method": {"name": "r²SCAN with spin–orbit coupling", "program": "dft", "known_error": "In our tests on 11 semiconductors with no atom heavier than tellurium, r²SCAN's split-off energies were typically 5% under the measured ones (in Carrier and Wei, arXiv:cond-mat/0403409), while its gaps are usually too narrow, and its spin splittings have had only one test against measurement (Sakano et al., arXiv:1205.3005)."}, "notes": ["The bands, and so the gap, were made self-consistent with spin–orbit coupling, with no atom moved.", "Coordinates of k are in the reciprocal axes of the conventional cell.", "The remaining notes are on the crystal's structure and ground state.", "The gap in r²SCAN is typically 20 to 30% too narrow, by our tests."], "values": {"r²SCAN_gap_without_the_coupling_eV": 4.6, "r²SCAN_gap_with_the_coupling_eV": 4.6, "valence_top_at": "zone-boundary point k = (0.5, 0, 0.5)", "conduction_bottom_at": "Γ", "valence_spin_splitting_meV": 0, "valence_spin_splitting_coefficient_α_eV_Å": "under 0.05", "conduction_spin_splitting_meV": 0, "conduction_spin_splitting_coefficient_α_eV_Å": "under 0.05"}, "structure": {"cell": {"a": 5.91, "c": 14.41}, "sites": [["Ca", "3a", 0, 0, 0], ["La", "3a", 0, 0, 0.2379], ["La", "3a", 0, 0, 0.7339], ["Sn", "3a", 0, 0, 0.5032], ["O", "9b", 0.0399, 0.7449, 0.5931], ["O", "9b", 0.068, 0.3409, 0.0975]], "relaxed_in": "r²SCAN", "starting_structure": "a calculated one from the Alexandria database"}, "ground_state": {"method": "r²SCAN", "program": "dft", "energy_above_hull_meV_per_atom": 34, "magnetic_order": "none"}, "notes_on_the_results": {"notes": ["Without the coupling, neither edge is a threefold level that lies clear of the other bands, so no split-off energy is given.", "Spins at the valence edge: the band's two branches lie within 1 meV of each other. Near the zone-boundary point k = (0.5, 0, 0.5) they have no splitting that is linear in k, or one with a coefficient under 0.05 eV Å. The fit gives about 0.049, which is too small to be resolved here.", "Spins at the conduction edge: the band's two branches lie within 1 meV of each other. Near Γ they have no splitting that is linear in k, or one with a coefficient under 0.05 eV Å. The fit gives about 0.027, which is too small to be resolved here.", "The remaining notes are on the crystal's structure and ground state.", "The crystal lies 34 meV per atom above another structure of this formula, one from our own calculations in space group P2_1/c."]}, "run_times": {"this_property": ["r²SCAN+SOC single point with band energies (10 atoms, 4×4×4 k-mesh, with a search for the band edges over many further k-points): 32 s on 16 vCPUs (Intel Xeon)."]}}